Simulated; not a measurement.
{"material": "amorphous Sn₀.₈Zr₀.₂O₂ on monolayer MoSe₂", "family": "amorphous insulators on monolayer channels", "design": {"channel": "MoSe2", "host": "Sn", "guest": "Zr", "share": 0.2, "nitrogen": 0}, "what": "one cell of amorphous Sn₀.₈Zr₀.₂O₂", "formula": "Sn28Zr7O70", "method": "Quenched from the melt with the learned potential PET-MAD, which also gave the vibrations, and relaxed with its cell in r²SCAN (our DFT code). The gap with vibrations is from one snapshot, so its difference from the gap at rest is noisy. A gap is at Γ. It passes over one filled level for every 20 anions, and up to as many empty ones that are spread over fewer than ten atoms. The optical permittivity is from r²SCAN in VASP.", "check_against_measurements": {"summary": "This method failed its check, against 20 barriers for holes by photoemission on MoS₂ and WS₂ of one or more layers. A change of insulator was 1.31 eV off (root mean square), where 0.5 was allowed and predicting no change gives 1.28. The values were 1.0 eV off, and the worst, one each of TiO₂ and ZnO, 2.5 eV. Three changes of channel on silica were 0.95 eV off, against 0.57. Six conduction edges by internal photoemission were from 0.4 eV too low to 1.4 eV too high. These figures are from before hydrogen was tethered to the anions in the melt. The channel's gap, which the barrier for electrons subtracts, is unchecked, as are the density, the permittivity and the bonds.", "properties": {}}, "caveats": ["By our own rule, a cell is partly crystallised if its cations' strongest Bragg peak is over half a perfect crystal's. Glassy ones have 0.15 to 0.4 of it, and some lie between.", "The hybrid's gaps of these glasses can miss those of real films by about 2 eV either way. Silica's is 9.9 eV against a measured 8.9 (Afanas'ev and Stesmans, 2000)."], "quench_ps": 13.8, "partly_crystallised": false, "density_g_cm3": 6.194, "optical_permittivity_zz": 4.239, "gap_ev": {"r2scan": 1.932, "hse06": 2.931, "dielectric_dependent_pbe0": 3.536, "dielectric_dependent_pbe0_with_vibrations": 3.395}, "cations": {"Sn": {"anions_around": 5.75, "median_bond_angstrom": 2.062}, "Zr": {"anions_around": 7.0, "median_bond_angstrom": 2.151}}, "largest_force_left_ev_angstrom": 0.025, "structure_from_learned_potential": {"lattice_angstrom": [[11.081, 0.0, 0.0], [0.0, 11.081, 0.0], [0.0, 0.0, 11.081]], "sites_fractional": [["O", 0.0336, 0.219, 0.0627], ["Sn", 0.2563, 0.9456, 0.4974], ["Sn", 0.9362, 0.6777, 0.561], ["O", 0.7995, 0.983, 0.4494], ["Sn", 0.0252, 0.1318, 0.6635], ["O", 0.5437, 0.7058, 0.8322], ["O", 0.5104, 0.6962, 0.1061], ["Sn", 0.0472, 0.1637, 0.2353], ["O", 0.6085, 0.127, 0.4491], ["O", 0.4281, 0.917, 0.5684], ["Sn", 0.9855, 0.3541, 0.4307], ["O", 0.8401, 0.0097, 0.9265], ["O", 0.9867, 0.7548, 0.2345], ["Sn", 0.4948, 0.1249, 0.3021], ["O", 0.5794, 0.8756, 0.3842], ["O", 0.3485, 0.0356, 0.3671], ["O", 0.8963, 0.0074, 0.6901], ["O", 0.6274, 0.0336, 0.7108], ["O", 0.7075, 0.8558, 0.1394], ["Sn", 0.6348, 0.7757, 0.9934], ["O", 0.4134, 0.5009, 0.1774], ["O", 0.9046, 0.2675, 0.2807], ["Sn", 0.3295, 0.6621, 0.1508], ["O", 0.1572, 0.2468, 0.6516], ["O", 0.4529, 0.9776, 0.1723], ["O", 0.5792, 0.454, 0.566], ["O", 0.9804, 0.3979, 0.6044], ["Zr", 0.7998, 0.3912, 0.6691], ["O", 0.6102, 0.8026, 0.6138], ["O", 0.7889, 0.2627, 0.9785], ["O", 0.427, 0.6417, 0.6145], ["Sn", 0.386, 0.4142, 0.9732], ["Zr", 0.962, 0.8769, 0.3633], ["Zr", 0.4619, 0.7471, 0.4598], ["O", 0.0787, 0.5808, 0.5066], ["O", 0.1984, 0.0966, 0.1685], ["O", 0.1129, 0.1061, 0.8482], ["O", 0.931, 0.0352, 0.2705], ["Zr", 0.8553, 0.6037, 0.8985], ["O", 0.9326, 0.4574, 0.8109], ["Sn", 0.9933, 0.5886, 0.1776], ["O", 0.1478, 0.9312, 0.3479], ["O", 0.5414, 0.9124, 0.9253], ["O", 0.2683, 0.3345, 0.0947], ["O", 0.7028, 0.6029, 0.0029], ["O", 0.7907, 0.7793, 0.8992], ["Sn", 0.9151, 0.8836, 0.82], ["Sn", 0.2005, 0.1925, 0.9889], ["O", 0.4602, 0.4216, 0.8016], ["O", 0.1665, 0.0019, 0.6381], ["Sn", 0.4665, 0.0552, 0.009], ["Sn", 0.2313, 0.9761, 0.8115], ["O", 0.6723, 0.2655, 0.7311], ["O", 0.6633, 0.3914, 0.2457], ["Sn", 0.1809, 0.7027, 0.9009], ["Zr", 0.4916, 0.2104, 0.7588], ["O", 0.1756, 0.5541, 0.2072], ["Sn", 0.6965, 0.7711, 0.2916], ["O", 0.0253, 0.6525, 0.9852], ["O", 0.8238, 0.7482, 0.4186], ["Sn", 0.123, 0.4067, 0.7228], ["Zr", 0.7396, 0.5013, 0.388], ["O", 0.2735, 0.7652, 0.5008], ["O", 0.238, 0.8003, 0.0804], ["O", 0.4092, 0.2936, 0.3511], ["Sn", 0.5505, 0.5591, 0.7241], ["Sn", 0.2411, 0.6078, 0.5747], ["O", 0.3629, 0.2418, 0.9034], ["O", 0.0913, 0.86, 0.8602], ["Sn", 0.7583, 0.1277, 0.8257], ["O", 0.3114, 0.8122, 0.802], ["O", 0.02, 0.8317, 0.5264], ["Sn", 0.9513, 0.3348, 0.9513], ["Sn", 0.2782, 0.9327, 0.2133], ["O", 0.2798, 0.4389, 0.6267], ["Sn", 0.641, 0.9675, 0.5374], ["Sn", 0.4182, 0.3814, 0.5143], ["Sn", 0.654, 0.2613, 0.0983], ["O", 0.9265, 0.5006, 0.3355], ["O", 0.5639, 0.4038, 0.0208], ["O", 0.4258, 0.2288, 0.6022], ["O", 0.1622, 0.5936, 0.7496], ["Sn", 0.7971, 0.1501, 0.3765], ["O", 0.7205, 0.5226, 0.7735], ["O", 0.1297, 0.3545, 0.8974], ["Sn", 0.28, 0.4054, 0.2662], ["O", 0.4799, 0.201, 0.1317], ["O", 0.97, 0.1714, 0.4875], ["O", 0.331, 0.5135, 0.4154], ["O", 0.9066, 0.4764, 0.0596], ["Sn", 0.4903, 0.8663, 0.7483], ["O", 0.4047, 0.0386, 0.7795], ["O", 0.8065, 0.5506, 0.5543], ["O", 0.5979, 0.154, 0.9331], ["O", 0.3599, 0.7749, 0.2918], ["O", 0.5863, 0.6305, 0.3649], ["O", 0.136, 0.3073, 0.331], ["O", 0.2908, 0.0243, 0.9844], ["Zr", 0.6048, 0.5377, 0.1439], ["O", 0.7609, 0.6086, 0.2272], ["O", 0.7887, 0.3312, 0.4737], ["O", 0.6795, 0.1389, 0.2313], ["O", 0.3058, 0.5845, 0.9758], ["O", 0.9219, 0.7114, 0.7384], ["O", 0.9029, 0.2369, 0.7702]]}, "structure_after_r2scan": {"lattice_angstrom": [[10.825, -0.095, -0.109], [-0.095, 11.461, -0.294], [-0.109, -0.294, 10.99]], "sites_fractional": [["O", 0.0381, 0.2239, 0.0572], ["Sn", 0.2653, 0.9337, 0.4951], ["Sn", 0.9372, 0.6821, 0.5617], ["O", 0.7974, 0.9714, 0.4412], ["Sn", 0.0282, 0.1314, 0.6648], ["O", 0.5387, 0.7042, 0.8385], ["O", 0.5097, 0.6913, 0.107], ["Sn", 0.0449, 0.1618, 0.2252], ["O", 0.6112, 0.1114, 0.4416], ["O", 0.4401, 0.8995, 0.5685], ["Sn", 0.9786, 0.3408, 0.4328], ["O", 0.832, 0.0164, 0.921], ["O", 0.9825, 0.7475, 0.2393], ["Sn", 0.4901, 0.1285, 0.2991], ["O", 0.5835, 0.8459, 0.4027], ["O", 0.3538, 0.031, 0.3719], ["O", 0.9004, 0.0076, 0.6877], ["O", 0.6347, 0.0758, 0.6974], ["O", 0.7124, 0.8471, 0.1568], ["Sn", 0.6361, 0.774, 0.0019], ["O", 0.4081, 0.5061, 0.1739], ["O", 0.8973, 0.2529, 0.2795], ["Sn", 0.3217, 0.6596, 0.1442], ["O", 0.1525, 0.2527, 0.6468], ["O", 0.4542, 0.9777, 0.1698], ["O", 0.5769, 0.4543, 0.5654], ["O", 0.9799, 0.4071, 0.6018], ["Zr", 0.7948, 0.399, 0.6696], ["O", 0.6514, 0.8401, 0.6643], ["O", 0.7939, 0.2668, 0.986], ["O", 0.4333, 0.6493, 0.6148], ["Sn", 0.3742, 0.4179, 0.9649], ["Zr", 0.9645, 0.8751, 0.3679], ["Zr", 0.4518, 0.7267, 0.4421], ["O", 0.0758, 0.5883, 0.4977], ["O", 0.1991, 0.0923, 0.1707], ["O", 0.1167, 0.1082, 0.8405], ["O", 0.9386, 0.0293, 0.2705], ["Zr", 0.8617, 0.6128, 0.9006], ["O", 0.9338, 0.4593, 0.8134], ["Sn", 0.9794, 0.5794, 0.2046], ["O", 0.153, 0.9199, 0.345], ["O", 0.5503, 0.9088, 0.931], ["O", 0.27, 0.335, 0.0933], ["O", 0.7071, 0.6073, 0.0087], ["O", 0.7976, 0.7836, 0.9148], ["Sn", 0.9031, 0.8883, 0.8162], ["Sn", 0.2067, 0.1941, 0.984], ["O", 0.4472, 0.4328, 0.7973], ["O", 0.1802, 0.01, 0.6312], ["Sn", 0.4716, 0.0496, 0.0056], ["Sn", 0.2305, 0.9745, 0.8059], ["O", 0.6715, 0.288, 0.7495], ["O", 0.6582, 0.3901, 0.2383], ["Sn", 0.179, 0.7135, 0.8959], ["Zr", 0.4964, 0.2058, 0.7545], ["O", 0.1695, 0.5532, 0.2103], ["Sn", 0.702, 0.7557, 0.2983], ["O", 0.0278, 0.6605, 0.9738], ["O", 0.8289, 0.7499, 0.4282], ["Sn", 0.1213, 0.4099, 0.7235], ["Zr", 0.7308, 0.4885, 0.3944], ["O", 0.27, 0.7585, 0.5007], ["O", 0.2425, 0.801, 0.073], ["O", 0.4055, 0.2956, 0.3487], ["Sn", 0.546, 0.5599, 0.7282], ["Sn", 0.2395, 0.6078, 0.5755], ["O", 0.362, 0.246, 0.8921], ["O", 0.0875, 0.8677, 0.8561], ["Sn", 0.7629, 0.1409, 0.8279], ["O", 0.3089, 0.813, 0.7975], ["O", 0.0274, 0.8335, 0.5294], ["Sn", 0.9561, 0.3435, 0.9518], ["Sn", 0.2777, 0.9336, 0.2092], ["O", 0.2712, 0.4417, 0.6169], ["Sn", 0.6407, 0.9658, 0.5438], ["Sn", 0.4125, 0.3778, 0.5165], ["Sn", 0.6474, 0.2635, 0.0968], ["O", 0.9208, 0.4806, 0.3418], ["O", 0.5565, 0.4009, 0.0184], ["O", 0.426, 0.2314, 0.5987], ["O", 0.1617, 0.5968, 0.7459], ["Sn", 0.7971, 0.1285, 0.3676], ["O", 0.7204, 0.5325, 0.773], ["O", 0.1386, 0.3602, 0.8963], ["Sn", 0.2775, 0.4113, 0.2648], ["O", 0.4703, 0.1959, 0.1286], ["O", 0.9566, 0.1698, 0.4917], ["O", 0.3378, 0.5175, 0.4167], ["O", 0.9154, 0.4831, 0.06], ["Sn", 0.4912, 0.8551, 0.7533], ["O", 0.4146, 0.0293, 0.7824], ["O", 0.8019, 0.5561, 0.555], ["O", 0.5991, 0.1541, 0.9357], ["O", 0.3559, 0.7735, 0.2879], ["O", 0.5827, 0.6158, 0.3536], ["O", 0.1332, 0.3092, 0.3274], ["O", 0.2898, 0.0298, 0.9803], ["Zr", 0.6049, 0.5363, 0.1405], ["O", 0.7709, 0.5971, 0.2361], ["O", 0.7815, 0.3341, 0.4772], ["O", 0.674, 0.1408, 0.224], ["O", 0.2971, 0.5849, 0.9705], ["O", 0.9166, 0.719, 0.7381], ["O", 0.9092, 0.241, 0.7726]]}, "run_times": ["r²SCAN and HSE06 on the channel in our DFT code, 2 runs (3 to 12 atoms): 10 to 58 s each on 16 vCPUs (AMD EPYC).", "melt, quench and vibrations of the glass with PET-MAD, 6 runs (105 atoms): 1,659 to 2,196 s each on 4 vCPUs (AMD EPYC).", "r²SCAN relaxation of the glass in our DFT code, 6 runs (105 atoms): 96 to 334 s each on 16 vCPUs (AMD EPYC, Intel Xeon).", "levels of the glass in our DFT code, once with HSE06 and twice with dielectric-dependent PBE0, 6 runs (105 atoms): 301 to 720 s each on 16 vCPUs (AMD EPYC, Intel Xeon).", "melt and quench of the film with PET-MAD, 16 runs (147 atoms): 1,055 to 3,185 s each on 4 vCPUs (AMD EPYC, Intel Xeon).", "relaxation of the sheet on the film with PET-MAD and D3, 16 runs (183 atoms): 414 to 853 s each on 4 vCPUs (AMD EPYC).", "r²SCAN+rVV10 relaxation of the stack in our DFT code, 16 runs (183 atoms): 95 to 271 s each on 16 vCPUs (AMD EPYC, Intel Xeon)."]}